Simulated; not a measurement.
{"conductor": "Co (fcc)", "space_group": "Fm-3m (225)", "shape": "a free-standing wire along [100]", "atoms_in_the_bare_cut's_repeat": "Co9", "nominal_diameter_nm_at_PBEsol's_lattice": 0.59, "series": ["The wires of Co (fcc) along [100]"], "about": "The ballistic conductance counts the channels that are open along the current, with the atoms at rest. It's the most that this perfect periodic structure could pass, with ideal contacts, and isn't a resistivity: a real line conducts far less once it's longer than a mean free path, and roughness can scatter its surface's states most.", "method": "Plane-wave PAW DFT in VASP, in PBEsol, r²SCAN and RPBE, at 450 eV, with the datasets Co, about 11 Å of vacuum and no dipole correction. The structure is PBEsol's, and in r²SCAN and RPBE it's scaled evenly to that method's own bulk volume, without being relaxed again. The self-consistent run, which gives the work function, has a Gaussian smearing of 0.06 eV, and k-points that span 150 Å or more. In its fixed potential we took the bands and their slopes at 76 k-points in PBEsol, on a mesh that is 4 times as fine near the Fermi level. Our own script then continued each level linearly across its cell of that mesh, found the chemical potential at 300 K, and averaged the number of open channels over the electrons' energies. The bulk's values are calculated likewise, along the same direction. The nominal diameter and cross-section are those of a cylinder that holds the conductor's atoms at the bulk's mean volume for an atom. The excess energy is at 0 K, over as much of the bulk crystal as its atoms make. 1 fΩ m² is 10⁻¹⁵ Ω m², and one quantum is 77.5 µS.", "structure_found_by": "Of the round cuts of about this diameter through the crystal, we took the one that breaks the fewest bonds for its girth, by a count of bonds and not by DFT. It keeps PBEsol's bulk lattice along its axis, in the shortest repeat. PBEsol relaxed all its atoms, both as cut and from a shaken start with no symmetry. The shaken one ended no lower, to within 5 meV, so PBEsol then relaxed the other. Longer repeats and other packings weren't searched, so it needn't be the lowest form, and a real wire might reconstruct or break up. PBEsol's relaxation has 0.1 eV of smearing, and k-points that span 80 Å or more. With those it also tried a start with parallel moments and one with mixed signs, and larger moments where a start didn't settle. As in the bulk, it was relaxed with moments, and the lowest state was kept. The other methods start from its moments. Each method's final run also started from larger moments, whose state is taken, with no further relaxation, if it's over 3 meV lower. PBEsol was also searched again with its final run's settings, from parallel and mixed moments, and the lowest settled state is taken if it's over 3 meV lower, in that method alone and with no further relaxation. Another magnetic order may be lower still.", "tests": "Our sums gave free electrons' exact conductance within 1% in one, two and three dimensions, but they can miscount at a node or a small gap, usually upwards, unless the mesh there is very fine. Several metals' bulk conductances are within about 1% of those that a second code, our DFT code, gave by another method, and CoSi's and CuAl2's within 3%. A finer mesh moved most tested bulks' by at most about 1%. In six wires, of Cu, Ru, Mo, NiAl, CoSi and NbAs, a cutoff of 600 eV, 5 Å more vacuum or denser k-points in the self-consistent run moved r²SCAN's conductance by at most 1.3%, its excess energy by 0.2% and its work function by 0.09 eV (2%). Two other settings matter more. ", "lab_check": "The conductance hasn't been checked against measurements. The work functions missed our check, on 24 clean faces of ten elements, in films of 1.5 nm or more, against Derry, Kern and Worth's recommended values (as arXiv:1902.07811 quotes them). On average r²SCAN's were 0.28 eV (5.9%) off, PBEsol's 0.20 eV (4.2%) and RPBE's 0.41 eV (8.7%), mostly too low, where our mark was 5%. Their changes between faces were 38 to 43% off, against a mark of 35%, though about 89% had the right sign.", "doubts": ["Some of these results are doubtful; see the notes after them."], "results": {"PBEsol": {"ballistic_conductance_along": {"[100]": {"in_quanta_of_2e2_over_h": 5.42, "per_area_of_the_cross_section_per_fOhm_m2": 1.56, "the_bulk's_per_fOhm_m2": 1.74, "over_the_bulk's": 0.893, "quanta_with_the_chemical_potential_shifted_by_eV": {"-0.2": 5.64, "-0.1": 6.11, "+0.1": 7.48, "+0.2": 9.69}, "percent_in_the_up_spin": 46, "conductivity_over_the_bulk's_if_all_states_had_one_lifetime": 0.966}}, "density_of_states_at_the_chemical_potential_per_eV_and_atom_of_the_conductor": 1.35, "the_bulk's_density_of_states": 1.17, "work_function_eV": 4.31, "excess_energy_eV_per_atom": 1.444, "excess_energy_per_nominal_surface_J_m2": 3.27, "moments_in_the_atoms'_spheres_muB": {"least": 1.54, "most": 1.92, "sum": 16.42}}, "r²SCAN": {"lengths_scaled_by": 1.0144, "ballistic_conductance_along": {"[100]": {"in_quanta_of_2e2_over_h": 4.88, "per_area_of_the_cross_section_per_fOhm_m2": 1.36, "the_bulk's_per_fOhm_m2": 1.26, "over_the_bulk's": 1.08, "quanta_with_the_chemical_potential_shifted_by_eV": {"-0.2": 4.81, "-0.1": 4.82, "+0.1": 4.78, "+0.2": 5.41}, "percent_in_the_up_spin": 41, "conductivity_over_the_bulk's_if_all_states_had_one_lifetime": 0.866}}, "density_of_states_at_the_chemical_potential_per_eV_and_atom_of_the_conductor": 1.01, "the_bulk's_density_of_states": 0.623, "work_function_eV": 4.03, "excess_energy_eV_per_atom": 1.285, "excess_energy_per_nominal_surface_J_m2": 2.83, "moments_in_the_atoms'_spheres_muB": {"least": 1.86, "most": 2.14, "sum": 18.02}}, "RPBE": {"lengths_scaled_by": 1.0254, "ballistic_conductance_along": {"[100]": {"in_quanta_of_2e2_over_h": 5.65, "per_area_of_the_cross_section_per_fOhm_m2": 1.54, "the_bulk's_per_fOhm_m2": 1.64, "over_the_bulk's": 0.938, "quanta_with_the_chemical_potential_shifted_by_eV": {"-0.2": 5.83, "-0.1": 6.0, "+0.1": 7.43, "+0.2": 8.03}, "percent_in_the_up_spin": 48, "conductivity_over_the_bulk's_if_all_states_had_one_lifetime": 0.943}}, "density_of_states_at_the_chemical_potential_per_eV_and_atom_of_the_conductor": 1.57, "the_bulk's_density_of_states": 1.24, "work_function_eV": 4.04, "excess_energy_eV_per_atom": 1.135, "excess_energy_per_nominal_surface_J_m2": 2.44, "moments_in_the_atoms'_spheres_muB": {"least": 1.67, "most": 1.97, "sum": 16.95}}}, "agreement_on_the_conductance_per_area": {"[100]": {"range_across_methods_as_percent_of_their_mean": 13, "it_is": "above the bulk's in some methods, and below it in others"}}, "inside_the_wire": {"about": "In PBEsol. The shares of the conductance along [100] weigh each state by its projections on the atoms' spheres, which favour d orbitals.", "a_bond_joins_atoms_of_the_ideal_cut_within_A": 2.94, "percent_of_the_bulk's_bonds_lost": 41, "mean_change_in_a_bond's_length_percent": -2.9, "widest_distance_across_between_nuclei_A": 4.6, "percent_of_atoms_that_lost_a_bond": 89, "percent_of_the_conductance_on_those": 87}, "structure_in_PBEsol": {"repeat_A": [[3.4623, 0.0, 0.0]], "currents'_directions": {"[100]": [1.0, 0.0, 0.0]}, "atoms_A": [["Co", 0.0, 3.975, 6.885], ["Co", 1.731, 5.153, 5.707], ["Co", 1.731, 2.797, 8.063], ["Co", 1.731, 5.153, 8.063], ["Co", 1.731, 2.797, 5.707], ["Co", 0.0, 3.975, 4.567], ["Co", 0.0, 3.975, 9.203], ["Co", 0.0, 6.293, 6.885], ["Co", 0.0, 1.657, 6.885]], "their_moments_muB": [1.54, 1.8, 1.8, 1.8, 1.8, 1.92, 1.92, 1.92, 1.92]}, "notes_on_the_results": {"doubts": ["In PBEsol a start from larger moments didn't settle or gave no result."]}, "run_times": ["PBEsol relaxation of a bulk crystal, in VASP, 2 runs (1 atoms): 10 to 25 s each on 16 vCPUs (AMD EPYC).", "PBEsol bands of a bulk crystal, in VASP (1 atoms): 62 s on 16 vCPUs (AMD EPYC).", "r²SCAN relaxation of a bulk crystal, in VASP, 2 runs (1 atoms): 33 to 88 s each on 16 vCPUs (AMD EPYC, Intel Xeon).", "r²SCAN bands of a bulk crystal, in VASP (1 atoms): 615 s on 16 vCPUs (Intel Xeon).", "RPBE relaxation of a bulk crystal, in VASP, 2 runs (1 atoms): 8 to 26 s each on 16 vCPUs (AMD EPYC, Intel Xeon).", "RPBE bands of a bulk crystal, in VASP (1 atoms): 93 s on 16 vCPUs (AMD EPYC).", "PBEsol relaxation of a wire, in VASP, 3 runs (9 atoms): 112 to 316 s each on 16 vCPUs (AMD EPYC, Intel Xeon).", "PBEsol single point of a wire, in VASP, 5 runs (9 atoms): 139 to 2,234 s each on 16 vCPUs (AMD EPYC, Intel Xeon).", "single point or bands in VASP, with no result: 2,660 s on 16 vCPUs (AMD EPYC).", "PBEsol bands of a wire, in VASP (9 atoms): 1,367 s on 16 vCPUs (AMD EPYC).", "PBEsol single point of a bulk crystal, in VASP (1 atoms): 156 s on 16 vCPUs (Intel Xeon).", "r²SCAN bands of a wire, in VASP, 2 runs (9 atoms): 2,395 to 6,366 s each on 16 vCPUs (Intel Xeon).", "r²SCAN single point of a wire, in VASP (9 atoms): 1,094 s on 16 vCPUs (AMD EPYC).", "r²SCAN single point of a bulk crystal, in VASP (1 atoms): 787 s on 16 vCPUs (AMD EPYC).", "RPBE bands of a wire, in VASP (9 atoms): 1,418 s on 16 vCPUs (AMD EPYC).", "RPBE single point of a wire, in VASP (9 atoms): 596 s on 16 vCPUs (AMD EPYC).", "RPBE single point of a bulk crystal, in VASP (1 atoms): 169 s on 16 vCPUs (Intel Xeon)."]}